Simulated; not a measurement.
{"material": "amorphous SiO₂/largely crystalline HfO₂ with an oxide layer of 50% B and 50% P", "family": "dipole layers between amorphous silica and largely crystalline hafnia", "design": {"dopant": "P", "codopant": "B", "share": 50}, "added_cations_1e14_per_cm2": {"B": 3.63, "P": 3.63}, "method": "Learned potentials made this structure. NEP89 quenched the two films, and PET-MAD relaxed them, and then, with every mass set to 25 u, melted the middle of the stack at 5000 K, held it at 3200 K for 4.5 ps, cooled it to 1400 K in 9 ps and then to 100 K, and relaxed it. r²SCAN at 500 eV (PAW, Γ point, dipole correction) then relaxed it for up to 12 steps, towards 0.12 eV/Å. Atoms tagged 0 stayed where the potentials put them, and those tagged 2 moved as one body. The undoped stacks' and crystalline oxides' values were calculated beforehand in the DFT code, with the same PAW files. A threshold shift is the vacuum step of a blank, which is the same stack with a layer of HfO₂, less this stack's. In trials with P alone, no chain of bonds joined the silica to the hafnia in 3 of 16 cells. The shift of such a cell is that of two separate faces with the oxide between them, and not of a bonded gate stack.", "check_against_measurements": "This method missed its check: for six elements, differences between mean shifts were 0.32 V off, where 0.25 was allowed and predicting no change gives 0.44. That supports a large change's direction, and not its size. The other quantities are unchecked. No measured shift was compared for B. No measured shift was compared for P.", "limits": "There is no silicon channel, gate metal or fixed charge, and the layer was put at the interface by hand. The potentials have no explicit long-range electrostatics. PET-MAD's energies favour large dipoles more than r²SCAN's do, so it probably exaggerates differences between layers. The slab's free faces can set its gap. The melt's height is fixed by an assumed volume for each oxide, which the added thickness mostly repeats.", "note": "This is one small glass. Its step scatters from glass to glass by 0.6 to 1.2 V, depending on the layer, so only the mean of many is a prediction. A state's shares are as the DFT code divides it among the atoms, and another division would give other shares.", "zero_of_the_shifts": "The blank only adds HfO₂ to HfO₂, which should shift nothing, yet its vacuum step lies 0.26 ± 0.05 V from that of the stack with no layer, for an unknown cause. So the zero of these shifts is unsure by about that much, and those from the blank were mostly more negative than the measured ones.", "threshold_shift_of_all_cells_V": {"mean": -0.343, "standard_error": 0.113, "cells": 126, "mean_from_the_stack_with_no_layer": -0.078}, "r2SCAN": {"vacuum_step_hafnia_less_silica_eV": -0.697, "slab_gap_eV": 0.877, "highest_filled_state_shares": {"Si": 0.0, "O": 0.94, "Hf": 0.03, "P": 0.0, "B": 0.02}, "lowest_empty_state_shares": {"Si": 0.0, "O": 0.95, "Hf": 0.04, "P": 0.0, "B": 0.0}, "threshold_shift_V": -1.136, "largest_force_left_eV_per_angstrom": 0.766, "dopants": {"B": {"effective_coordination_number": 2.94, "oxygen_bond_angstrom": 1.369, "share_of_its_oxygens_on_Si": 0.42, "share_of_its_oxygens_on_Hf": 0.5}, "P": {"effective_coordination_number": 3.41, "oxygen_bond_angstrom": 1.545, "share_of_its_oxygens_on_Si": 0.21, "share_of_its_oxygens_on_Hf": 0.64}}, "Si_O_Si_bridges": 44, "oxygens_on_one_Si": 8, "O_O_bonds": 0}, "structure_from_the_learned_potentials": {"cell_angstrom": [10.5, 10.5, 30.0], "elements": "Si O O O O Si O Si O O O O O O O O Si O O O O Si Si O Si Si Si Si O O O O O O O O O Si O O O Si Si O O O Si O Si Si Si Si O O Si O O O O O O O Si Si O O Si Si O Si O O Hf O O O Hf O O Hf O Hf Hf Hf O O O Hf Hf Hf O O O O O O O O O O O Hf O Hf Hf O O O Hf Hf O Hf O Hf O O O O O Hf Hf O O O O O Hf O O O O Hf Hf O Hf O O O O O O O Hf Hf P O O B O O O O O B B O O O O O P P B O O P O O", "tags": "111110011001101000000000011101110111111111001001100110110110101100000001212111111121211212121212122122221121111111212222212221112212211122221222111111111111111111111111", "positions_angstrom": [[1.315, 9.359, 11.621], [6.254, 3.529, 11.742], [8.199, 10.323, 13.444], [1.114, 7.772, 11.295], [4.153, 10.394, 10.792], [8.188, 0.898, 7.132], [1.486, 5.811, 5.484], [4.097, 10.024, 12.372], [1.173, 5.353, 12.624], [5.612, 6.841, 7.48], [10.018, 4.666, 8.743], [8.189, 3.361, 10.035], [9.381, 5.495, 13.623], [2.063, 1.444, 8.104], [8.646, 9.214, 10.831], [3.98, 1.221, 6.155], [5.26, 0.381, 6.726], [0.76, 6.857, 7.799], [5.217, 0.581, 8.326], [10.128, 4.132, 6.236], [8.543, 2.496, 7.459], [6.962, 6.324, 8.279], [1.515, 7.2, 6.393], [6.756, 0.891, 6.32], [4.861, 9.972, 9.434], [1.75, 6.314, 11.484], [9.434, 2.504, 10.669], [5.913, 7.974, 14.042], [9.312, 0.175, 6.158], [4.152, 0.951, 13.033], [7.856, 5.585, 11.604], [3.302, 6.46, 12.159], [3.102, 7.544, 6.606], [0.045, 9.918, 12.424], [7.358, 2.026, 13.795], [5.242, 9.046, 13.023], [6.251, 9.377, 10.006], [10.439, 4.394, 13.083], [1.489, 10.282, 10.292], [10.462, 1.828, 9.578], [6.46, 5.348, 9.526], [6.404, 3.26, 13.391], [1.259, 4.335, 6.197], [4.125, 8.691, 8.741], [1.692, 5.616, 10.044], [7.865, 5.227, 7.413], [2.407, 1.551, 6.473], [7.262, 7.281, 13.505], [7.857, 5.796, 13.219], [0.943, 5.465, 8.62], [9.067, 4.085, 7.492], [7.741, 9.167, 9.475], [6.932, 4.69, 13.925], [0.387, 9.993, 8.023], [9.003, 10.265, 12.047], [8.607, 0.923, 15.542], [1.448, 0.438, 5.777], [8.811, 1.244, 11.434], [4.951, 3.061, 14.036], [7.754, 7.709, 8.712], [10.112, 3.51, 11.748], [8.077, 10.421, 8.478], [7.15, 4.438, 10.706], [3.84, 1.918, 14.285], [0.643, 8.482, 5.84], [5.111, 9.277, 6.401], [0.287, 9.986, 6.4], [4.492, 8.036, 7.284], [2.027, 2.975, 5.74], [0.948, 0.635, 9.024], [1.867, 4.512, 7.7], [2.438, 2.684, 14.092], [8.394, 9.845, 22.978], [8.57, 9.806, 20.92], [4.513, 9.838, 24.464], [8.736, 2.894, 20.915], [2.29, 2.675, 19.076], [4.748, 9.814, 17.037], [2.828, 5.788, 16.812], [0.085, 0.247, 16.689], [3.418, 6.285, 20.8], [4.668, 8.109, 20.384], [0.559, 1.084, 24.075], [5.378, 1.103, 20.428], [7.279, 1.096, 22.695], [9.12, 4.736, 18.7], [4.988, 4.543, 16.269], [5.81, 1.091, 24.088], [2.25, 6.328, 18.844], [3.151, 6.329, 22.984], [5.838, 9.672, 20.492], [1.704, 9.831, 24.502], [6.553, 4.576, 19.127], [4.513, 6.333, 24.466], [3.305, 3.098, 20.793], [1.705, 6.328, 24.503], [9.418, 0.864, 18.142], [6.958, 6.345, 24.516], [1.708, 2.83, 24.502], [3.27, 8.18, 18.838], [4.563, 4.589, 22.5], [0.561, 8.082, 24.079], [4.559, 1.086, 22.503], [0.56, 4.581, 24.078], [7.463, 6.263, 19.02], [0.473, 2.392, 20.02], [4.516, 2.841, 24.457], [0.903, 7.076, 20.107], [7.563, 1.524, 17.427], [2.268, 9.958, 19.217], [5.978, 6.572, 20.475], [5.028, 4.634, 20.436], [0.905, 9.097, 17.783], [10.112, 4.303, 20.334], [9.806, 1.096, 22.491], [1.563, 0.98, 17.943], [9.81, 8.09, 22.495], [4.563, 8.081, 22.506], [9.763, 9.845, 24.449], [5.81, 4.591, 24.09], [8.396, 6.345, 22.984], [2.937, 3.277, 17.19], [7.281, 8.093, 22.698], [6.959, 2.842, 24.51], [6.956, 9.842, 24.508], [3.725, 1.046, 19.242], [9.336, 1.052, 20.216], [3.218, 9.638, 20.962], [2.032, 1.081, 22.687], [9.764, 6.339, 24.457], [1.371, 4.552, 19.31], [8.394, 2.846, 22.98], [3.149, 9.832, 22.985], [0.499, 10.01, 20.219], [9.911, 8.237, 20.449], [2.629, 9.36, 12.566], [9.808, 4.593, 22.494], [2.037, 8.08, 22.694], [7.281, 4.598, 22.7], [2.033, 4.581, 22.689], [5.882, 2.915, 21.002], [9.767, 2.841, 24.451], [5.812, 8.088, 24.093], [3.149, 2.833, 22.98], [3.629, 5.862, 13.606], [6.1, 8.409, 15.561], [9.212, 7.972, 18.476], [4.741, 0.653, 16.539], [0.568, 6.692, 17.337], [7.25, 9.875, 17.21], [0.233, 3.391, 14.288], [7.893, 5.739, 17.052], [8.735, 6.395, 20.756], [1.178, 2.422, 14.573], [8.082, 0.941, 14.31], [8.241, 3.322, 16.977], [7.226, 1.29, 19.389], [3.953, 4.882, 18.675], [3.832, 0.914, 15.552], [5.641, 1.548, 16.902], [3.766, 4.596, 17.09], [6.085, 8.966, 17.061], [8.411, 4.564, 17.459], [0.869, 1.293, 15.203], [9.831, 8.748, 16.125], [10.332, 7.992, 17.363], [6.03, 7.828, 18.061], [4.769, 6.741, 14.102]]}, "structure_after_r2SCAN": {"cell_angstrom": [10.5, 10.5, 30.0], "elements": "Si O O O O Si O Si O O O O O O O O Si O O O O Si Si O Si Si Si Si O O O O O O O O O Si O O O Si Si O O O Si O Si Si Si Si O O Si O O O O O O O Si Si O O Si Si O Si O O Hf O O O Hf O O Hf O Hf Hf Hf O O O Hf Hf Hf O O O O O O O O O O O Hf O Hf Hf O O O Hf Hf O Hf O Hf O O O O O Hf Hf O O O O O Hf O O O O Hf Hf O Hf O O O O O O O Hf Hf P O O B O O O O O B B O O O O O P P B O O P O O", "tags": "111110011001101000000000011101110111111111001001100110110110101100000001212111111121211212121212122122221121111111212222212221112212211122221222111111111111111111111111", "positions_angstrom": [[1.236, 9.411, 11.654], [5.967, 3.568, 11.458], [7.975, 10.428, 13.31], [1.089, 7.841, 11.283], [4.095, 10.458, 10.74], [8.188, 0.898, 7.132], [1.486, 5.811, 5.484], [4.062, 10.014, 12.291], [0.961, 5.507, 12.6], [5.612, 6.841, 7.48], [10.018, 4.666, 8.743], [8.108, 3.346, 9.966], [9.119, 5.369, 13.598], [2.063, 1.444, 8.104], [8.625, 9.253, 10.815], [3.98, 1.221, 6.155], [5.26, 0.381, 6.726], [0.76, 6.857, 7.799], [5.217, 0.581, 8.326], [10.128, 4.132, 6.236], [8.543, 2.496, 7.459], [6.962, 6.324, 8.279], [1.515, 7.2, 6.393], [6.756, 0.891, 6.32], [4.861, 9.972, 9.434], [1.687, 6.375, 11.482], [9.41, 2.547, 10.568], [5.811, 8.038, 13.882], [9.312, 0.175, 6.158], [4.315, 0.807, 13.158], [7.717, 5.532, 11.533], [3.218, 6.467, 12.197], [3.102, 7.544, 6.606], [-0.05, 9.92, 12.462], [6.88, 2.056, 13.431], [5.186, 8.935, 12.702], [6.242, 9.385, 10.008], [10.291, 4.451, 12.962], [1.424, 10.336, 10.333], [10.423, 1.845, 9.484], [6.375, 5.352, 9.442], [5.97, 3.333, 13.086], [1.259, 4.335, 6.197], [4.125, 8.691, 8.741], [1.673, 5.661, 10.045], [7.865, 5.227, 7.413], [2.407, 1.551, 6.473], [7.137, 7.263, 13.44], [7.633, 5.75, 13.141], [0.943, 5.465, 8.62], [9.067, 4.085, 7.492], [7.728, 9.169, 9.464], [6.541, 4.707, 13.713], [0.387, 9.993, 8.023], [8.944, 10.321, 12.015], [8.136, 1.276, 15.293], [1.448, 0.438, 5.777], [8.86, 1.308, 11.417], [4.428, 3.214, 13.551], [7.754, 7.709, 8.712], [10.078, 3.612, 11.581], [8.077, 10.421, 8.478], [7.034, 4.418, 10.583], [3.462, 1.958, 13.876], [0.643, 8.482, 5.84], [5.111, 9.277, 6.401], [0.287, 9.986, 6.4], [4.492, 8.036, 7.284], [2.027, 2.975, 5.74], [0.948, 0.635, 9.024], [1.867, 4.512, 7.7], [2.002, 2.253, 13.269], [7.952, 10.313, 22.548], [8.108, 10.318, 20.46], [4.071, 10.306, 24.034], [8.23, 3.347, 20.452], [1.758, 3.162, 18.532], [4.357, 10.145, 16.537], [2.593, 6.382, 16.55], [-0.571, 0.626, 16.311], [2.973, 6.691, 20.225], [4.219, 8.556, 19.914], [0.117, 1.551, 23.645], [4.512, 1.262, 19.977], [6.837, 1.564, 22.265], [8.629, 5.194, 18.213], [4.276, 4.647, 15.777], [5.368, 1.559, 23.658], [1.747, 6.838, 18.46], [2.709, 6.797, 22.554], [5.417, 10.053, 19.754], [1.262, 10.299, 24.072], [6.027, 5.098, 18.644], [4.071, 6.8, 24.036], [2.991, 3.449, 20.394], [1.264, 6.796, 24.072], [8.79, 1.379, 17.874], [6.516, 6.812, 24.086], [1.266, 3.298, 24.072], [2.817, 8.689, 18.402], [4.121, 5.056, 22.07], [0.119, 8.549, 23.649], [4.117, 1.554, 22.073], [0.118, 5.049, 23.648], [7.01, 6.736, 18.533], [0.097, 2.927, 19.704], [4.074, 3.308, 24.027], [0.539, 7.873, 19.605], [7.006, 2.062, 17.11], [1.7, 10.406, 18.729], [5.557, 7.062, 20.078], [4.534, 5.208, 19.901], [0.334, 9.526, 17.376], [9.552, 4.821, 19.92], [9.364, 1.563, 22.061], [0.881, 1.459, 17.54], [9.368, 8.558, 22.065], [4.121, 8.548, 22.076], [9.321, 10.312, 24.019], [5.368, 5.059, 23.66], [7.954, 6.812, 22.554], [1.964, 3.886, 16.608], [6.839, 8.56, 22.268], [6.517, 3.31, 24.08], [6.514, 10.31, 24.077], [3.084, 1.496, 18.577], [9.07, 1.544, 19.882], [2.89, 10.275, 20.463], [1.59, 1.549, 22.257], [9.323, 6.807, 24.027], [0.858, 5.119, 19.034], [7.952, 3.313, 22.549], [2.707, 10.3, 22.555], [0.049, 10.526, 19.863], [9.369, 8.737, 20.019], [2.56, 9.48, 12.576], [9.366, 5.061, 22.064], [1.595, 8.548, 22.264], [6.839, 5.066, 22.27], [1.591, 5.048, 22.259], [4.962, 3.207, 20.058], [9.325, 3.309, 24.021], [5.37, 8.556, 23.663], [2.707, 3.3, 22.55], [3.419, 6.056, 13.739], [6.011, 8.864, 15.244], [8.698, 8.332, 18.06], [4.294, 0.984, 16.066], [0.095, 7.101, 16.905], [6.803, 10.343, 17.106], [0.116, 3.402, 14.119], [7.425, 6.23, 16.55], [8.352, 6.806, 20.301], [0.852, 2.237, 14.06], [7.675, 1.107, 14.025], [7.703, 3.794, 16.508], [6.284, 1.991, 19.037], [3.369, 4.859, 18.228], [3.206, 1.363, 15.357], [5.299, 1.84, 16.158], [3.113, 4.933, 16.644], [5.735, 9.384, 16.711], [7.92, 5.04, 16.972], [0.435, 1.151, 14.709], [9.258, 9.094, 15.726], [9.818, 8.377, 16.945], [5.583, 8.193, 17.646], [4.622, 6.898, 14.163]]}, "run_times": ["melt and quench of 2 cells with the learned potential PET-MAD, 64 runs (168 atoms): 2,124 to 6,098 s each on 4 vCPUs (AMD EPYC, Intel Xeon).", "r²SCAN relaxation, 128 runs (168 atoms): 118 to 1,279 s each on 16 vCPUs (AMD EPYC, Intel Xeon).", "HSE06 single point, 4 runs (168 atoms): 417 to 1,063 s each on 16 vCPUs (AMD EPYC, Intel Xeon)."]}